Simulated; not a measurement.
{"formula": "KCoO2", "space_group": "I-42d", "property": "effective masses", "method": {"name": "r²SCAN+U without spin–orbit coupling or phonons, as the bare bands' conductivity masses, averaged over each edge's carriers at 300 K", "program": "The DFT code and BoltzTraP2 26.3.1"}, "notes": ["A carrier's mass is the harmonic mean over directions.", "The distance to the next band is the least at one k-point, among the states within 0.1 eV of the edge.", "The moments are held in their order, which a real crystal may have lost at 300 K. Another order, even of nearly the same energy, can halve or double a heavy mass.", "These masses can depend strongly on the U, and with the same U two codes differed by a quarter in one of our tests. Real carriers in such a crystal may hop as small polarons, which are left out.", "Coordinates of k are in the reciprocal axes of the conventional cell.", "The remaining notes are on the crystal's structure and ground state.", "In our tests on oxides, the gap in r²SCAN with a U missed measured ones by 0.5 eV on average, and was about as often too wide as too narrow.", "r²SCAN+U can choose the wrong magnetic order, or give one to a crystal that really has none."], "caution": "Some of these results are doubtful; see the notes after them.", "values": {"electron_mass_mₑ": 2.2, "electron_masses_by_direction_mₑ": {"in the ab plane": 2.3, "along c": 2.1}, "electron_density_of_states_mass_mₑ": 2.0, "effective_density_of_conduction_states_at_300_K_per_cm3": 7.1e+19, "conduction_bottom_at": "zone-boundary point k = (0, 0, 1)", "distance_to_the_next_conduction_band_of_its_spin_eV": 0.91, "hole_mass_mₑ": 5.3, "hole_masses_by_direction_mₑ": {"in the ab plane": 5.7, "along c": 4.7}, "hole_density_of_states_mass_mₑ": 4.7, "effective_density_of_valence_states_at_300_K_per_cm3": 2.6e+20, "valence_top_at": "zone-boundary point k = (0, 0, 1)", "distance_to_the_next_valence_band_of_its_spin_eV": 0.7}, "structure": {"cell": {"a": 5.784, "c": 7.062}, "sites": [["K", "4a", 0, 0, 0], ["Co", "4b", 0, 0, 0.5], ["O", "8d", 0.3716, 0.25, 0.125]], "relaxed_in": "r²SCAN+U (U = 2.3 eV on Co)", "starting_structure": "a calculated one from the Open Quantum Materials Database"}, "ground_state": {"method": "r²SCAN+U", "program": "dft", "energy_above_hull_meV_per_atom": 18, "magnetic_order": "antiferromagnetic"}, "notes_on_the_results": {"notes": ["The gap of these bands, 1.30 eV, is well under HSE06's, 2.78, but HSE06 can overstate the gaps of such compounds, so either may be the nearer.", "The remaining notes are on the crystal's structure and ground state.", "The crystal lies 18 meV per atom above another structure of this formula, a measured one (COD 1527585) in space group P4/nmm."], "on_the_method": {"known_error": "We have no test on magnets or on bands as narrow as its holes', whose masses depend strongly on the functional and the U, and whose real carriers often hop as small polarons."}}, "run_times": {"this_property": ["r²SCAN+U single point with band energies, 4 runs (8 atoms, 7×7×7 k-mesh, spin-polarised): from 14 s (bands at 67 k-points) to 26 s (bands at 320 k-points) on 16 vCPUs (AMD EPYC), summing to 82 s.", "r²SCAN+U single point with band energies (8 atoms, 7×7×7 k-mesh, bands at 3 k-points, spin-polarised): 20 s on 4 vCPUs (AMD EPYC).", "BoltzTraP2, band interpolation and Boltzmann transport (8 atoms, 6 bands, 253 irreducible k-points): 8 s on 4 vCPUs (AMD EPYC).", "Together these used 24 vCPU-minutes."]}}